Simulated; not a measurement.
{"formula": "LaCrF6", "space_group": "Fm-3m", "property": "refractive index and optical absorption", "method": {"name": "r²SCAN+U by independent particles, moved to HSE06's gap, without excitons, local fields, phonons or spin–orbit coupling", "program": "dft", "known_error": "We have no test on magnets, and in our tests on 54 other crystals with direct gaps over 1.2 eV, it missed the refractive index measured below the gap by 3% on average."}, "notes": ["In a magnet one shift for all transitions is crude, and those within an ion's own shell, which colour many such crystals, are missing. r²SCAN+U misplaces the f levels of La, so the transitions from or to them are unreliable.", "The onsets share the error of HSE06's gap. In our tests on 44 magnetic insulators of 3d metals, HSE06 missed the measured gap, mostly an edge of absorption, by 0.7 eV on average, and was usually too wide.", "The remaining notes are on the crystal's structure and ground state.", "In our tests on five chlorides and bromides, the gap in r²SCAN with a U was up to 1.5 eV too narrow. We have tested no fluoride, whose gap may be several eV too narrow.", "r²SCAN+U can choose the wrong magnetic order, or give one to a crystal that really has none."], "values": {"refractive_index_at_long_wavelengths": 1.43, "electronic_permittivity": 2.04, "refractive_index_at_589_nm": 1.44, "abbe_number": 69, "onset_of_direct_absorption_at_1_per_μm_eV": 6.87, "onset_above_band_gap_eV": 0.87, "onset_of_direct_absorption_at_10_per_μm_eV": 8.6, "direct_absorption_at_589_nm_per_μm": 0, "efficiency_of_an_ideal_solar_cell_0.5_μm_thick_by_direct_absorption_percent": 0.0}, "structure": {"cell": {"a": 8.477}, "sites": [["La", "4a", 0, 0, 0], ["Cr", "4b", 0.5, 0.5, 0.5], ["F", "24e", 0.2747, 0, 0]], "relaxed_in": "r²SCAN+U (U = 1 eV on Cr)", "starting_structure": "a calculated one from the Alexandria database"}, "ground_state": {"method": "r²SCAN+U", "program": "dft", "energy_above_hull_meV_per_atom": 85, "magnetic_order": "antiferromagnetic"}, "notes_on_the_results": {"notes": ["Every transition is moved up by 1.81 eV, which makes the least direct gap 6.02 eV, as in HSE06. That is also its band gap, to within 0.02 eV.", "The transition across r²SCAN+U's least direct gap is forbidden or nearly so: its Kane energy 2|p|²/m is under 0.01 eV. The first transition at that point whose mean Kane energy is 1 eV or more lies 2.75 eV higher.", "Direct absorption that is under 1 per μm, but can still matter in a thick piece, begins at the least direct gap of 6.02 eV.", "The polarisations' onsets lie close together: their spread, from where one reaches 1 per μm to where all do, is 0.02 eV.", "Up to 13 eV, the mean ε₂, smoothed, has 5 peaks, of which the lowest in energy and the most prominent are 0.21 at 7.2 eV, 2.3 at 8.9 eV, 3.7 at 9.7 eV and 2.8 at 11.6 eV."]}, "run_times": {"this_property": ["HSE06 single point with band energies (16 atoms, 25 k-points, bands at 5 k-points, spin-polarised): 37 s on 16 vCPUs (AMD EPYC).", "r²SCAN+U single point with independent-particle optics, 2 runs (16 atoms, 256 k-points, spin-polarised): 29 s (1 k-point for the optics, 66 empty bands) and 24 min (94 empty bands) on 16 vCPUs (AMD EPYC).", "Together these used 6.6 vCPU-hours."]}}